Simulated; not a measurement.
{"step": "cyclo[C(CH)CCHCHCH]* → cyclo[C(CH)CCCHCH]* + H*", "face": "PtSi(011)", "about": "Part of a network of reactions for the thermal atomic layer deposition of PtSi on itself. The slab was cut from the crystal at rev-vdW-DF2's lattice (a = 5.657, b = 3.626, c = 5.967 Å), and is 8.2 Å thick, with its lowest 50% of atoms held and Si outermost. In rev-vdW-DF2 it had the lowest surface energy of 37 endings of 9 low-index faces that aren't polar, each in its smallest cell, at chemical potentials midway between those of the film's equilibria with its two neighbouring solids. In rev-vdW-DF2's tests of this slab with Cl, CO and an adatom, a finer k-mesh than the energies' moved an energy of adsorption by up to 0.02 eV (1.4%), and more held layers by 0.11 eV (9.7%), where the percentages are of those energies' mean size.", "method": "Plane-wave PAW DFT in our DFT code. rev-vdW-DF2 made the structures and vibrations, from starts that learned potentials proposed, and r²SCAN+rVV10, optB88-vdW and RPBE are single points on those structures. optB88-vdW is close kin to rev-vdW-DF2, so their agreement shows little, and RPBE has no dispersion, so it binds large fragments too weakly. A star marks what is adsorbed. Each fragment is alone in its cell on a clean face, where a film that grows is crowded and rough. Energies are electronic, with no zero-point energy unless they say so. The slab is Pt48Si48, with its lowest 48 atoms held, in a cell of 1.58 nm² by 27.5 Å, with a dipole correction. Its k-mesh is 2×2 shifted for structures and 2×2 shifted for energies, which are extrapolated from a Gaussian smearing of 0.2 eV. Each energy had a search for lower electronic states. rev-vdW-DF2's also tested for a magnet, and the other methods have spin only where it found one. Wavenumbers are with the slab held still, so by the reduced mass the stretch of a bond to one of its atoms is too low, by up to about half where that atom is much the lighter. Reactants and products are each at their lowest found, and apart, from runs that aren't among those timed here. Atoms count as bonded within 1.22 times the sum of their covalent radii plus 0.1 Å, and hollows of different stacking aren't told apart.", "search": "The learned potential PET-MAD began 18 scans and 40 guesses with the bonds half made, and refined the lowest, which it also tried at 24 other places. Another learned potential climbed from 32 copies of the lowest tops. DFT tried 4 of the lowest paths, and a lower one may exist. Moves between sites and conformers are taken to be faster than the step. One calculator jumped between all these structures, which is the likely cause of any warning on its trajectory's energy.", "known_errors": ["Against 15 barriers of small molecules on Ru, Rh, Ir and NiAl, derived from measurements (three are those of functionals that match molecular beams, one of them RPBE), the mean absolute error was 0.41 eV (46% of the mean size) in rev-vdW-DF2, 0.50 (55%) in r²SCAN+rVV10, 0.35 (39%) in optB88-vdW and 0.16 (18%) in RPBE. On average rev-vdW-DF2 put the 7 from the gas 0.56 eV (77%) too low, the 5 splittings on the surface 0.29 eV (31%) too low and the 3 recombinations 0.28 eV (22%) too high. In rev-vdW-DF2, 29 differences between them of over 0.2 eV (0.87 on average) were 58% off, and 86% had the right sign. So rev-vdW-DF2 missed our pass mark (0.2 eV and 25%, with differences under 50% off and 85% right in sign). RPBE met it. Trends between faces are barely tested. No measured case had a halogen, a precursor or a large ligand, or was on Mo or a silicide.", "A random 162 steps were searched again on PET-MAD alone, about three times as hard and from another seed. In rev-vdW-DF2 its top was over 0.1 eV lower (about 14% of a typical barrier) in 24, and that much higher in 11. Only 10 of the lower ones were converged saddles that lead to the products, and those were at most 0.5 eV lower.", "As a test of the program alone, VASP made r²SCAN+rVV10 single points on the same structures for 1099 steps of smaller fragments without spin. Its barriers differed from our DFT code's by a mean 0.004 eV (0.6% of their mean size), and by at most 0.03."], "outcome": "The top is a saddle that was converged on DFT's forces, with a negative curvature along its mode. DFT relaxations from its two sides gave the structures before and after it. Those could stop at 0.05 eV/Å, so either may be a shelf and no true minimum.", "top_above_the_reactants_eV": {"rev-vdW-DF2": 2.08, "r²SCAN+rVV10": 2.36, "optB88-vdW": 2.22, "RPBE": 2.67, "range": "0.59 eV, 25% of their mean size (0.28 eV without RPBE)"}, "reaction_energy_eV": {"rev-vdW-DF2": 0.51, "r²SCAN+rVV10": 0.5, "optB88-vdW": 0.59, "RPBE": 1.01, "range": "0.51 eV, 78% of their mean size (0.09 eV without RPBE)", "signs": "agree"}, "rates": {"about": "By transition-state theory, at kT/h over the highest in free energy of the top and the two sides, with no tunnelling, diffusion or count of equivalent paths. Where two fragments meet, a constant is per site, and is to be multiplied by both coverages. The adsorbate's atoms vibrate harmonically on a rigid slab, with imaginary modes and those under 50 cm⁻¹ raised to that, which understates the entropy of what is loosely bound.", "°C": [200, 300, 400], "forward": {"rev-vdW-DF2_zero_point_change_to_the_top_eV": -0.22, "rev-vdW-DF2_prefactor_over_the_top_at_300_°C_per_s": "1.8e+12", "log10_rate_constant_per_s": {"rev-vdW-DF2": [-7.6, -4.1, -1.6], "r²SCAN+rVV10": [-10.6, -6.6, -3.7], "optB88-vdW": [-9.1, -5.3, -2.7], "RPBE": [-13.9, -9.3, -6.0], "range": [6.3, 5.2, 4.4], "range_without_RPBE": [3.0, 2.5, 2.1]}}, "backward": {"rev-vdW-DF2_zero_point_change_to_the_top_eV": -0.1, "rev-vdW-DF2_prefactor_over_the_top_at_300_°C_per_s": "5.3e+12", "log10_rate_constant_per_s": {"rev-vdW-DF2": [-3.0, -0.2, 1.8], "r²SCAN+rVV10": [-6.0, -2.7, -0.4], "optB88-vdW": [-3.6, -0.7, 1.3], "RPBE": [-3.9, -0.9, 1.1], "range": [3.0, 2.5, 2.2], "range_without_RPBE": [3.0, 2.5, 2.2]}}}, "in_rev-vdW-DF2": {"apart": {"cyclo[C(CH)CCHCHCH]*": "C to 1 Si (×2)", "cyclo[C(CH)CCCHCH]*": "C to 1 Si (×2); C to 1 Pt", "H*": "H to 1 Si"}, "along_the_path": {"before": {"eV_against_the_top_on_the_structures_mesh": -1.3, "parting_C5–H6_Å": 1.11, "bonded": "C to 1 Si (×2); C to 2 Pt"}, "top": {"eV_against_the_top_on_the_structures_mesh": 0.0, "parting_C5–H6_Å": 1.67, "bonded": "C to 1 Si (×2); C to 2 Pt; H to 1 Pt"}, "after": {"eV_against_the_top_on_the_structures_mesh": -0.58, "parting_C5–H6_Å": 2.98, "bonded": "C to 1 Si; C to 2 Pt; C to 1 Pt and 1 Si; H to 1 Pt"}}, "at_the_top": {"bonds_to_the_slab_Å": {"C1–Si(s)": [1.84], "C4–Pt(s)": [2.15, 2.24], "C5–Si(s)": [1.95], "H6–Pt(s)": [1.8]}, "own_bonds_Å": {"C1–C3": 1.39, "C3–C4": 1.46, "C4–C5": 1.49, "C5–C7": 1.45, "C3–C9": 1.45, "C7–C9": 1.38}, "bader_charge_e": -1.47, "bader_charges_e": {"C1": -0.75, "C3": 0.01, "C4": -0.21, "C5": -0.65, "C7": -0.02, "C9": -0.03}, "work_function_eV": {"clean": 5.07, "with_it": 4.68}, "d_band_centre_of_the_bonded_atoms_when_clean_eV": -3.44, "largest_move_of_a_slab_atom_Å": 0.26, "wavenumbers_cm-1": "1094i 87 190 208 288 304 351 361 586 624 649 684 715 753 781 828 889 916 967 1011 1067 1097 1112 1244 1321 1429 1441 3058 3103 3122", "structure_Å": "C1 0.00 0.00 1.58; H2 -0.06 -0.65 2.46; C3 -0.32 1.34 1.69; C4 -0.37 2.28 0.57; C5 -0.49 3.65 1.13; H6 1.01 4.12 0.58; C7 -0.64 3.47 2.56; H8 -0.81 4.28 3.26; C9 -0.54 2.13 2.89; H10 -0.59 1.72 3.90; Si(s) 0.60 -0.61 -0.05; Pt(s) 0.78 1.71 -1.15; Pt(s) -1.96 2.54 -0.98; Si(s) -1.52 4.82 -0.04; Pt(s) 2.27 4.12 -0.71"}}, "run_times": ["a search for a fragment's poses with the learned potential PET-MAD (106 atoms): 808 s on 16 vCPUs (AMD EPYC).", "a search for a step's saddles with the learned potential PET-MAD (106 atoms): 1,974 s on 16 vCPUs (Intel Xeon).", "rev-vdW-DF2 search for a saddle and its ends in our DFT code, with the learned potential PET-MAD choosing the steps, 2 runs (106 atoms): 1,010 to 1,554 s each on 16 vCPUs (Intel Xeon).", "rev-vdW-DF2 relaxation of a slab in our DFT code (96 atoms): 43 s on 16 vCPUs (AMD EPYC).", "rev-vdW-DF2 single point on a slab in our DFT code, with a search for lower electronic states, 3 runs (96 to 106 atoms): 36 to 480 s each on 16 vCPUs (AMD EPYC, Intel Xeon).", "r²SCAN+rVV10 single point on a slab in our DFT code, with a search for lower electronic states, 2 runs (96 to 106 atoms): 139 to 671 s each on 16 vCPUs (AMD EPYC, Intel Xeon).", "optB88-vdW single point on a slab in our DFT code, with a search for lower electronic states, 2 runs (96 to 106 atoms): 39 to 151 s each on 16 vCPUs (AMD EPYC, Intel Xeon).", "RPBE single point on a slab in our DFT code, with a search for lower electronic states, 2 runs (96 to 106 atoms): 25 to 230 s each on 16 vCPUs (AMD EPYC, Intel Xeon).", "searches for saddles and their ends with a learned potential, and not DFT (106 atoms): 19 s on one shared H100.", "rev-vdW-DF2 force constants of an adsorbate by finite differences in our DFT code, 2 runs (106 atoms): 960 to 1,935 s each on 16 vCPUs (Intel Xeon)."]}